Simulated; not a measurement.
{"film": "Ni2Al3", "face": "Ni₂Al₃(10-11)", "precursor": "Ni(iPr-amd)2", "co_reactants": ["Al(CH3)3"], "abbreviations": {"HiPr-amd": "N,N'-diisopropylacetamidine, C8H18N2", "iPr-amd": "N,N'-diisopropylacetamidinate, C8H17N2"}, "about": "A calculated cycle of thermal atomic layer deposition (ALD), in growth on one face of the film itself, so it says nothing of nucleation on another material. Its values are calculated, and use a measurement only where they say so. The precursor and the process may never have been tried, and volatility wasn't calculated. * marks an adsorbed species, (g) a gas and (s) a solid. Formulas show which atoms are joined, and no multiple bonds.", "caveat": "In rev-vdW-DF2's tests of this slab with Cl, CO and an adatom, a finer k-mesh than the energies' moved an energy of adsorption by up to 0.01 eV (0.9%), a wider cell (where the site was the same) by 0.01 eV (0.9%), and more held layers by 0.04 eV (2.9%), where the percentages are of those energies' mean size.", "series": ["Thermal ALD on Ni₂Al₃(10-11) with Al(CH3)3, in which the metal's precursor changes", "Thermal ALD on Ni₂Al₃(10-11) from Ni(iPr-amd)2, in which the co-reactant changes", "Thermal ALD from Ni(iPr-amd)2 and Al(CH3)3, in which the film or its face changes"], "conditions": "Ni(iPr-amd)2 at 10 Pa for 2 s, then Al(CH3)3 at 100 Pa for 10 s, each followed by 5 s in vacuum. Single Al(CH3)3 units are in equilibrium with larger molecules, which are taken to land as such units with no barrier.", "method": {"slab": "The slab was cut from the crystal at rev-vdW-DF2's lattice (a = 4.023, c = 4.895 Å), and is 8.5 Å thick, with its lowest 56% of atoms held and Al outermost. In rev-vdW-DF2 it had the lowest surface energy of 27 endings of 9 low-index faces that aren't polar, each in its smallest cell, at chemical potentials midway between those of the film's equilibria with its two neighbouring solids.", "dft": "Plane-wave PAW DFT in our DFT code. Each adsorbed fragment and each step was calculated alone on a slab about 11 to 14 Å wide. Learned potentials proposed poses and paths, and rev-vdW-DF2 gave the structures and the adsorbates' harmonic vibrations. r²SCAN+rVV10, optB88-vdW and RPBE are single points on those. optB88-vdW is close kin to rev-vdW-DF2, so their agreement shows little. RPBE has no dispersion, and can leave a molecule unbound on those structures, which acts as a false barrier to its landing, so its kinetics means little for bulky precursors.", "network": "The steps were listed by rule: the loss of each ligand, the scissions of small fragments, chosen transfers of H and of ligands, and the ways to volatile products. A step outside that list may be faster. A metal complex or silane that any of our cycles doses is taken only in the pose in which it lands, even where a step makes it on the face. Some have a form that is lower by 0.2 to about 2 eV, so such a step can be far too slow. A larger ligand breaks down only by the one or two routes that a rough search with the learned potential PET-MAD found easiest, and takes H in one order. That choice matters: for one Ru precursor, adding other cycles' carbon fragments cut the growth 7 to 600 times, and the precursor's own deposition thousands of times. The co-reactant by itself runs on all this cycle's steps, which depend on the precursor's ligands, so its own deposit, and whether growth counts as self-limited, can differ greatly between cycles on one face.", "rates": "Harmonic transition-state theory, on the adsorbates' own modes less a saddle's lowest, with those under 50 cm⁻¹ raised to that, and ideal gases with their full entropy. There's no tunnelling, and equivalent paths count once. Diffusion and a molecule's landing in its adsorbed state are assumed to have no barrier. An atom joins or leaves a solid, with no barrier, as a bare adatom. On a flat face a lone one usually lies well above the solid, so the last ligand may leave more easily at a real step or island. A metal atom can also do so with one of the face's O, as at a kink, and in a further run with one halogen. Either can give etching, which may or may not be real. Where DFT's layers of a compound film's own elements, or of Al or Zn, gather into islands, atoms also pass straight between those and the solids, which can speed etching as well as growth, though a step's values are a lone adatom's. Other atoms first have to leave theirs.", "simulation": "Our own mean-field rate equations, with 15 sites a nm² and nothing fitted to measurements, ran from the clean face for up to 100 cycles. Residues can go on building up for thousands, so even a growth that isn't marked as still changing may later fall, or stop. By-products never return, one with a metal, Si or B but no C or H leaves no faster than its vapour pressure in that functional allows (where it isn't also a reactant, and the calculated solids and 100 Pa of O2 can make it up; RPBE's is often many powers of ten above the others', and can give false etching), and the face keeps its structure. In a cycle, residues stay on top and block the face, and a solid that their chemical potentials favour is only noted. The precursor was also run by itself, on the steps that all its cycles on this face share, and once more with its metal's carbides, nitrides, oxides and phosphides free to grow and one atomic layer of the film within reach. Any carbon of its own can also become graphite, with no barrier, in a third such run, and in no other. In those three its own O, and its N except on a nitride, are crowded as its other fragments are. No other solid has a surface of its own, so the model can miss the growth of an oxide that ends a real window. The cycles ended sooner only where they repeated exactly, or were very slow to integrate. Any others are marked as still changing if their deposit varied by over 5% plus 0.005 atoms a nm² in the last 30, unless they swing. A swing's mean can depend on the time steps. The metal and each calculated compound of the film's two elements can grow, with no barrier to nucleation or to mixing, though a bare metal atom reaches a compound only through its pure solid, and one atomic layer of the earlier film can react in each cycle, or in the whole of a reactant's run by itself. Many windows rest on that depth. Bare foreign adatoms that are under 1e-20 a site name no solid, unless the face also holds islands of them, or bare carbon chains.", "crowding": "A fragment's binding weakens as in DFT's layers of it, or of one with the same two or more atoms other than H, and steeply beyond the densest, which a small cell can make too sharp for a large ligand. Any other, and NH3, is raised by the layer's spreading pressure times its van der Waals footprint, and if it's volatile by at most its binding. Any attraction in DFT's layers is left out, unless single atoms gather into islands. A gas with a calculated vapour pressure counts as volatile above 1e-4 Pa, a sharp switch that can itself start or stop the growth. Only this cycle's own layers lend their curves, so another cycle on this face may crowd the same fragment differently. A molecule that may lie on top of the layer takes almost no room, so one that evaporates slowly can pile up past a layer. A metal complex's saddle is raised as its reactants are, and any other by the mean of its two sides. There are no hydrogen bonds between unlike species, so NH3 and H2O are hindered too much. In 5678 of our rev-vdW-DF2 calculations of a fragment or a saddle in a layer of another, made after this rule was chosen, the mean rise was 0.52 eV, and 0.80 eV by this rule, whose mean error was 0.50 eV (77% of the rises' mean size). 40% of those layers were of O, CO, Cl or F, and 75% on pure metals. A full layer can jam, since a step's products need their whole size in it, which can give a false lack of growth. Growth can be very sensitive to those sizes: making one residue 7% smaller cut one cycle's a hundredfold, and giving fragments that differ only in H their own sizes, in place of one, moved some onsets by over 200 K, in several functionals alike. The model also assumes that H crowds only H, that bare metal atoms crowd only each other, that a co-reactant's own O, N, halogen, Si, B, Al or Zn species crowd only each other (but for O beside a halide or oxide precursor), and that all the rest crowd each other. In DFT's layers those groups do crowd each other. The assumption stands in for a real layer's defects and for reactions on top of it, so the groups' amounts can add up to more than a real face holds. One further run has a single group. Where a layer was calculated in two cells, and its lone fragment binds more strongly in the wider one than in the narrower, that gain is left out, as is any smaller repulsion."}, "checks_against_measurements": ["This model missed our pass mark against published processes (70% of each outcome right, and temperatures within 50 K, better than guessing their median and 75% in order). So did an earlier version, whose cases guided its changes. It ran at its own doses, on flat faces, and is fitted to no case, but wasn't built blind to any. Growth counted, self-limited or not, at any temperature that the paper tried, unless one foreign solid stayed favoured. The figures are rev-vdW-DF2's. Its new cases are too few for a pass. Of 6 processes that grew the metal, it grew it in 3, but all of those are just old cases with one more dose. In 6 that grew an oxide or a nitride, it grew no metal, but nothing else either. For 7 precursors, its temperatures of decomposition were a mean 219 K from the published ones (42% of the absolute temperature; +162 K with its sign), or 120 K (23%; +40 K) if their carbon can become graphite, against 85 K for guessing their median. Many of the published ones are only upper bounds, and one is disputed. On the old cases, which are no test of the changes, it grew the metal in 19 of the 24 that did (RPBE in 4, and rev-vdW-DF2 in 2 if every adsorbate crowds every other), and wrongly in 3 of the 11 that didn't. It was off by 78 K (16%; +58 K) in 18 lowest reported temperatures of growth, against 47 K for guessing, and by 267 K (50%; +255 K) in 8 of decomposition, or 126 K (24%; +37 K) with graphite, against 86 K. Temperatures outside 50 to 650 °C count as those ends, and without graphite 9 of the 15 precursors didn't decompose below 650 °C. Most of the processes that grew the metal burn the ligands of Ru, Rh or Ir, and none confirms the model's growth from a chloride, or of a silicide or an aluminide.", "The model also missed our pass mark on published processes for Co, Cu, Ni, Pt, W and four nitrides, with no silicide or aluminide among them. They were listed beforehand, but the model was then changed after runs on closely related cycles, and a few weren't calculated. In rev-vdW-DF2 it grew the metal in 13 of 15 that did (7 if every adsorbate crowds every other, and 4 in RPBE), though two of those were only a Cu precursor's own decomposition. The count stayed at 13 until more of nitrogen's steps were added, which made it 14, but that came after these results had been seen, so the gain is no test. It grew the metal in just 2 of 12 more that had been set aside as poorer tests. It grew a conducting nitride in 2 of 10 that did, and only from 450 °C. Of 28 that gave an oxide, another nitride or nothing, it wrongly grew the conductor in 11 (4 with that crowding), and nothing in 14. With O₂ or O₃ as the only co-reactant, all 12 processes of Co, Cu, Ni and W really gave oxides, but it gave the metal in 7. It was off by a mean 122 K (23% of the absolute temperature; +89 K with its sign) in 11 lowest reported temperatures of growth, most of all on the nitrides, against 79 K for guessing their median. In 11 temperatures of decomposition, many only bounds and none on Cu or Ni, it was off by 264 K (51%; +264 K), or 135 K (26%; +84 K) with graphite, against 66 K. Those figures count as 650 °C the 2 that didn't grow below that, and the 7 that didn't decompose (1 with graphite).", "Against the tabulated enthalpies of 26 whole reactions of 12 precursors (halides, carbonyls and RuO₄), for each molecule of precursor, the mean absolute error was 1.57 eV (47% of the mean size) in rev-vdW-DF2, 1.59 (47%) in r²SCAN+rVV10, 1.94 (57%) in optB88-vdW and 1.76 (52%) in RPBE. Every one was too far uphill in every method, so the methods' spread doesn't show this error. VASP repeated three of them in all but RPBE, and was a further 0.05 to 0.36 eV uphill (2% to 13% of the error). In rev-vdW-DF2, 93 differences between them of over 0.3 eV (5.1 on average) were 15% off, and 95% had the right sign. So rev-vdW-DF2 missed our pass mark (0.5 eV and 15%). For 3 that burn two precursors' ligands, the mean absolute error was 5.53 eV (8.9% of the mean size) in rev-vdW-DF2, 4.46 (7.1%) in r²SCAN+rVV10, 5.67 (9.1%) in optB88-vdW and 4.88 (7.8%) in RPBE. So rev-vdW-DF2 missed our pass mark (the same).", "Against 15 barriers of small molecules on Ru, Rh, Ir and NiAl, derived from measurements (three are those of functionals that match molecular beams, one of them RPBE), the mean absolute error was 0.41 eV (46% of the mean size) in rev-vdW-DF2, 0.50 (55%) in r²SCAN+rVV10, 0.35 (39%) in optB88-vdW and 0.16 (18%) in RPBE. On average rev-vdW-DF2 put the 7 from the gas 0.56 eV (77%) too low, the 5 splittings on the surface 0.29 eV (31%) too low and the 3 recombinations 0.28 eV (22%) too high. In rev-vdW-DF2, 29 differences between them of over 0.2 eV (0.87 on average) were 58% off, and 86% had the right sign. So rev-vdW-DF2 missed our pass mark (0.2 eV and 25%, with differences under 50% off and 85% right in sign). RPBE met it. Trends between faces are barely tested. No measured case had a halogen, a precursor or a large ligand, or was on Mo or a silicide.", "Against 9 binding energies of H, O and small molecules on Ru, Rh and Ir, derived from measurements, the mean absolute error was 0.33 eV (29% of the mean size) in rev-vdW-DF2, 0.49 (43%) in r²SCAN+rVV10, 0.33 (29%) in optB88-vdW and 0.29 (25%) in RPBE. In rev-vdW-DF2, all of them were too strong. RPBE's error is mostly that of NH₃ and two alkanes, which it binds too weakly or not at all. In rev-vdW-DF2, 7 differences between them of over 0.2 eV (0.61 on average) were 25% off, and 100% had the right sign. So rev-vdW-DF2 missed our pass mark (0.2 eV and 25%, with differences under 50% off and 85% right in sign). Trends between faces are barely tested. No measured case had a halogen, a precursor or a large ligand, or was on Mo or a compound."], "this_network": {"fragments": 64, "steps": {"with a saddle": 95, "with no saddle on their lowest proposed path": 1}, "layers": 15}, "how_steps_are_given": "Each functional's list is the reaction energy and the barrier (electronic, in eV), and log10 of the rate constant per second at 200, 300 and 400 °C. All are for the bare face, and count from reactants that lie apart, so crowding changes them. A rate is the constant times each reactant's coverage, and a landing's is for one site at its dose's pressure. The bonds and the prefactor are rev-vdW-DF2's, and the prefactor goes with the electronic barrier at 300 °C. The lists of fastest steps rank only scissions, chosen transfers and desorption, and not additions or most other reverse steps, which may be faster.", "cycle": {"simulation": "rev-vdW-DF2's at 400 °C", "outcome": "the cycles deposit an excess of the co-reactant's metal, with solid C favoured; the co-reactant by itself, from the clean face, goes on depositing its own metal", "route": "A closed route for one unit of film, which doesn't run at any useful rate. It's pieced together from the commonest steps in any of that simulation's cycles, with a preference for taking up a co-reactant and for ordinary by-products.", "net": {"reaction": "2 Ni(iPr-amd)2(g) + 7 Al(CH3)3(g) → Ni2Al3(s) + 4 Al(iPr-amd)(CH3)2(g) + 13/3 CH3CCH(g) + 65/6 H2(g)", "electronic energy, and free energy at 200, 300 and 400 °C with each gas at 1 bar, in eV": {"rev-vdW-DF2": [0.48, -6.06, -7.06, -8.08], "r²SCAN+rVV10": [1.51, -5.03, -6.03, -7.05], "optB88-vdW": [0.75, -5.79, -6.8, -7.81], "RPBE": [1.15, -5.39, -6.39, -7.41]}, "agreement": "The functionals agree on the sign at 300 °C, where they differ by up to 1.03 eV, or 16% of its mean size.", "by_other_methods": {"about": "Enthalpy at 298 K, partly from measurement. The gases and the solid's free atoms are in each method, in Gaussians, with rev-vdW-DF2's vibrations. The atoms condense by their elements' measured enthalpies of sublimation (CRC Handbook, 2000), and a compound forms from its elements in rev-vdW-DF2. It has no spin–orbit coupling, whose lowering of a heavy atom would put deposition further downhill. No rate or simulation uses it. Against the tabulated enthalpies of 12 reductions of gaseous halides and oxides by H₂, the mean absolute error was 0.46 eV (20% of the mean size) in ωB97M-V, 0.55 (23%) in ωB97M(2) and 0.35 (15%) in CCSD(T). So ωB97M-V missed our pass mark (0.5 eV and 15%). On the 26 reactions by which the slabs' methods were checked, the mean absolute error was 0.72 eV (21% of the mean size) in ωB97M-V, 0.85 (25%) in ωB97M(2) and 0.32 (9.4%) in CCSD(T). On the 3 that burn ligands, the mean absolute error was 1.68 eV (2.7% of the mean size) in ωB97M-V, 1.68 (2.7%) in ωB97M(2) and 0.32 (2.1%) in CCSD(T) (on the 1 that gave a value). No scored case had Rh or Ir. The double hybrid ωB97M(2) can break down on Ni and Co complexes: it gives 4.0 eV for Ni(CO)4 → Ni + 4 CO, over twice CCSD(T)'s 1.9. No scored case had Co.", "enthalpy_at_25_°C_eV": {"ωB97M-V": -0.27, "ωB97M(2)": 0.02}}}, "doses": [{"dose": "Ni(iPr-amd)2", "sum": "4 Al(s) + 2 Ni(iPr-amd)2(g) + 3 Al* → Ni2Al3(s) + 4 Al(iPr-amd)*", "steps": [{"step": "Ni(iPr-amd)2(g) → Ni(iPr-amd)2*", "times": "2", "rev-vdW-DF2": [-5.19, 0.0, 3.6, 3.6, 3.6], "r²SCAN+rVV10": [-5.25, 0.0, 3.6, 3.6, 3.6], "optB88-vdW": [-5.4, 0.0, 3.6, 3.6, 3.6], "RPBE": [-2.07, 0.0, 3.6, 3.6, 3.6]}, {"step": "Ni(iPr-amd)2* → Ni(iPr-amd)* + iPr-amd*", "times": "2", "rev-vdW-DF2": [-1.27, 0.58, 7.4, 8.5, 9.3], "r²SCAN+rVV10": [-1.32, 0.67, 6.5, 7.7, 8.6], "optB88-vdW": [-1.24, 0.56, 7.6, 8.7, 9.4], "RPBE": [-1.87, 0.47, 8.6, 9.5, 10.1], "bonds_at_the_saddle": "Ni–N 2.77 Å", "log10_prefactor": 13.6}, {"step": "Ni(iPr-amd)* → Ni* + iPr-amd*", "times": "2", "rev-vdW-DF2": [-0.15, 2.2, 4.1, 5.4], "r²SCAN+rVV10": [-0.02, 1.27, -0.2, 2.1, 3.8], "optB88-vdW": [-0.18, 1.01, 2.6, 4.4, 5.7], "RPBE": [-0.37, 0.9, 3.8, 5.4, 6.5], "bonds_at_the_saddle": "Ni–N 4.30 Å", "log10_prefactor": 13.3}, {"step": "Al(s) → Al*", "times": "4", "reaction_energy_eV": {"rev-vdW-DF2": -0.08, "r²SCAN+rVV10": 0.0, "optB88-vdW": -0.17, "RPBE": -0.1}}, {"step": "Al* + iPr-amd* → Al(iPr-amd)*", "times": "4", "note": "Its top is the highest of several saddles.", "rev-vdW-DF2": [0.63, 1.46, -2.8, -0.1, 1.8], "r²SCAN+rVV10": [0.72, 1.67, -5.0, -1.9, 0.2], "optB88-vdW": [0.61, 1.49, -3.1, -0.3, 1.6], "RPBE": [1.14, 1.75, -5.8, -2.6, -0.3], "bonds_at_the_saddle": "Al–N 2.50 Å", "log10_prefactor": 12.8}, {"step": "Ni* → Ni(s)", "times": "2", "reaction_energy_eV": {"rev-vdW-DF2": 0.06, "r²SCAN+rVV10": -0.2, "optB88-vdW": 0.13, "RPBE": 0.2}}, {"step": "3/4 Ni(s) + Al* → 1/4 Ni3Al4(s)", "times": "8/3", "reaction_energy_eV": {"rev-vdW-DF2": -1.03, "r²SCAN+rVV10": -1.13, "optB88-vdW": -0.97, "RPBE": -0.96}}, {"step": "2 Ni3Al4(s) + Al* → 3 Ni2Al3(s)", "times": "1/3", "reaction_energy_eV": {"rev-vdW-DF2": -0.41, "r²SCAN+rVV10": -0.43, "optB88-vdW": -0.48, "RPBE": -0.31}}]}, {"dose": "Al(CH3)3", "sum": "4 Al(iPr-amd)* + 7 Al(CH3)3(g) → 4 Al(s) + 4 Al(iPr-amd)(CH3)2(g) + 3 Al* + 13/3 CH3CCH(g) + 65/6 H2(g)", "steps": [{"step": "Al(CH3)3(g) → Al(CH3)3*", "times": "7", "rev-vdW-DF2": [-1.17, 0.0, 5.0, 4.9, 4.9], "r²SCAN+rVV10": [-1.32, 0.0, 5.0, 4.9, 4.9], "optB88-vdW": [-1.18, 0.0, 5.0, 4.9, 4.9], "RPBE": [-0.38, 0.0, 3.7, 3.2, 2.9]}, {"step": "Al(CH3)3* → Al(CH3)2* + CH3*", "times": "7", "rev-vdW-DF2": [-0.58, 0.0, 12.8, 12.7, 12.7], "r²SCAN+rVV10": [-0.64, 0.02, 12.5, 12.5, 12.5], "optB88-vdW": [-0.58, 0.0, 12.8, 12.8, 12.8], "RPBE": [-0.65, 0.0, 12.9, 12.8, 12.8], "bonds_at_the_saddle": "Al–C 2.43 Å", "log10_prefactor": 12.7}, {"step": "Al(CH3)2* → Al(CH3)* + CH3*", "times": "7", "rev-vdW-DF2": [-0.64, 0.01, 12.8, 12.8, 12.8], "r²SCAN+rVV10": [-0.61, 0.06, 12.3, 12.4, 12.5], "optB88-vdW": [-0.7, 0.0, 12.9, 12.9, 12.9], "RPBE": [-0.75, 0.0, 12.8, 12.8, 12.9], "bonds_at_the_saddle": "Al–C 2.41 Å", "log10_prefactor": 12.9}, {"step": "Al(CH3)* → Al* + CH3*", "times": "7", "rev-vdW-DF2": [-0.22, 0.72, 4.6, 5.9, 6.8], "r²SCAN+rVV10": [-0.18, 0.81, 3.6, 5.1, 6.1], "optB88-vdW": [-0.22, 0.76, 4.2, 5.5, 6.5], "RPBE": [-0.11, 0.93, 2.4, 4.0, 5.2], "bonds_at_the_saddle": "Al–C 2.46 Å", "log10_prefactor": 12.2}, {"step": "Al(iPr-amd)* + CH3* → Al(iPr-amd)(CH3)*", "times": "4", "rev-vdW-DF2": [-0.35, 0.81, 5.3, 7.0, 8.1], "r²SCAN+rVV10": [-0.46, 0.83, 5.1, 6.8, 8.0], "optB88-vdW": [-0.37, 0.83, 5.1, 6.8, 8.0], "RPBE": [-0.3, 0.0, 13.0, 13.1, 13.1], "bonds_at_the_saddle": "Al–C 2.55 Å", "log10_prefactor": 14.1}, {"step": "Al(iPr-amd)(CH3)* + CH3* → Al(iPr-amd)(CH3)2*", "times": "4", "rev-vdW-DF2": [0.87, 1.53, -3.6, -0.7, 1.4], "r²SCAN+rVV10": [0.88, 1.56, -4.0, -1.0, 1.1], "optB88-vdW": [0.86, 1.59, -4.3, -1.2, 0.9], "RPBE": [1.04, 1.26, -0.8, 1.7, 3.4], "bonds_at_the_saddle": "Al–C 2.54 Å", "log10_prefactor": 12.8}, {"step": "Al(iPr-amd)(CH3)2* → Al(iPr-amd)(CH3)2(g)", "times": "4", "rev-vdW-DF2": [1.73, 1.73, 3.7, 6.8, 9.0], "r²SCAN+rVV10": [1.86, 1.86, 2.2, 5.6, 8.0], "optB88-vdW": [1.89, 1.89, 2.0, 5.4, 7.8], "RPBE": [-0.59, 0.0, 13.0, 13.1, 13.1], "log10_prefactor": 22.0}, {"step": "CH3* → CH2* + H*", "times": "26/3", "rev-vdW-DF2": [-0.02, 1.44, -1.7, 0.7, 2.4], "r²SCAN+rVV10": [0.0, 1.56, -2.9, -0.3, 1.5], "optB88-vdW": [-0.07, 1.49, -2.2, 0.3, 2.1], "RPBE": [0.02, 1.5, -2.4, 0.2, 1.9], "bonds_at_the_saddle": "C–H 1.63 Å", "log10_prefactor": 13.4}, {"step": "CH2* → CH* + H*", "times": "13/3", "rev-vdW-DF2": [-0.58, 1.22, 1.4, 3.5, 4.9], "r²SCAN+rVV10": [-0.78, 1.17, 2.0, 4.0, 5.4], "optB88-vdW": [-0.6, 1.27, 1.0, 3.1, 4.6], "RPBE": [-0.43, 1.39, -0.3, 2.1, 3.7], "bonds_at_the_saddle": "C–H 1.60 Å", "log10_prefactor": 14.3}, {"step": "CH* → C* + H*", "times": "13/3", "rev-vdW-DF2": [0.57, 1.95, -6.3, -2.9, -0.5], "r²SCAN+rVV10": [0.58, 2.11, -8.0, -4.3, -1.7], "optB88-vdW": [0.5, 1.93, -6.1, -2.7, -0.3], "RPBE": [0.61, 2.03, -7.1, -3.6, -1.0], "bonds_at_the_saddle": "C–H 1.79 Å", "log10_prefactor": 14.3}, {"step": "CH3* + C* → CH3C*", "times": "13/3", "rev-vdW-DF2": [0.04, 1.75, -5.7, -2.5, -0.2], "r²SCAN+rVV10": [0.14, 1.92, -7.6, -4.1, -1.6], "optB88-vdW": [0.12, 1.8, -6.3, -2.9, -0.6], "RPBE": [0.04, 1.81, -6.4, -3.1, -0.7], "bonds_at_the_saddle": "C–C 2.23 Å", "log10_prefactor": 12.8}, {"step": "CH3C* → CH2C* + H*", "times": "13/3", "rev-vdW-DF2": [0.29, 1.29, 0.2, 2.4, 3.9], "r²SCAN+rVV10": [0.32, 1.38, -0.7, 1.6, 3.2], "optB88-vdW": [0.25, 1.27, 0.4, 2.5, 4.0], "RPBE": [0.35, 1.38, -0.7, 1.6, 3.3], "bonds_at_the_saddle": "C–H 2.00 Å", "log10_prefactor": 13.7}, {"step": "CH2C* → CHC* + H*", "times": "13/3", "rev-vdW-DF2": [0.59, 1.58, -2.3, 0.5, 2.4], "r²SCAN+rVV10": [0.63, 1.64, -3.0, -0.1, 1.9], "optB88-vdW": [0.54, 1.55, -2.0, 0.7, 2.6], "RPBE": [0.65, 1.7, -3.6, -0.6, 1.4], "bonds_at_the_saddle": "C–H 1.80 Å", "log10_prefactor": 14.3}, {"step": "CHC* → C2* + H*", "times": "13/3", "rev-vdW-DF2": [0.35, 1.04, 3.2, 5.0, 6.2], "r²SCAN+rVV10": [0.42, 1.04, 3.2, 4.9, 6.2], "optB88-vdW": [0.23, 0.98, 3.9, 5.5, 6.7], "RPBE": [0.44, 1.13, 2.2, 4.2, 5.5], "bonds_at_the_saddle": "C–H 1.71 Å", "log10_prefactor": 14.1}, {"step": "C2* + CH2* → CH2CC*", "times": "13/3", "rev-vdW-DF2": [-0.25, 1.01, 1.9, 3.8, 5.1], "r²SCAN+rVV10": [-0.35, 0.95, 2.5, 4.3, 5.6], "optB88-vdW": [-0.14, 1.08, 1.1, 3.1, 4.5], "RPBE": [-0.21, 1.06, 1.3, 3.3, 4.7], "bonds_at_the_saddle": "C–C 2.08 Å", "log10_prefactor": 12.7}, {"step": "CH2CC* + H* → CH2CCH*", "times": "13/3", "rev-vdW-DF2": [-0.5, 1.06, 2.1, 4.1, 5.4], "r²SCAN+rVV10": [-0.51, 1.11, 1.6, 3.6, 5.1], "optB88-vdW": [-0.44, 1.11, 1.6, 3.7, 5.1], "RPBE": [-0.54, 1.08, 1.9, 3.9, 5.3], "bonds_at_the_saddle": "C–H 1.98 Å", "log10_prefactor": 13.4}, {"step": "CH2CCH* + H* → CH3CCH*", "times": "13/3", "rev-vdW-DF2": [0.08, 1.21, 0.2, 2.4, 4.0], "r²SCAN+rVV10": [0.2, 1.3, -0.8, 1.6, 3.3], "optB88-vdW": [0.1, 1.27, -0.4, 1.9, 3.5], "RPBE": [0.04, 1.26, -0.3, 2.0, 3.6], "bonds_at_the_saddle": "C–H 1.63 Å", "log10_prefactor": 13.0}, {"step": "CH3CCH* → CH3CCH(g)", "times": "13/3", "rev-vdW-DF2": [2.66, 2.66, -10.2, -5.4, -2.0], "r²SCAN+rVV10": [2.8, 2.8, -11.7, -6.6, -3.0], "optB88-vdW": [2.72, 2.72, -10.8, -5.9, -2.4], "RPBE": [1.87, 1.87, -1.8, 1.6, 3.9], "log10_prefactor": 18.0}, {"step": "2 H* → H2*", "times": "65/6", "rev-vdW-DF2": [0.8, 2.4, 4.2, 5.6], "r²SCAN+rVV10": [0.92, 1.19, 0.9, 3.0, 4.5], "optB88-vdW": [0.87, 1.13, 1.5, 3.5, 5.0], "RPBE": [0.73, 2.3, 4.2, 5.6], "bonds_at_the_saddle": "H–H 0.92 Å", "log10_prefactor": 13.4}, {"step": "H2* → H2(g)", "times": "65/6", "rev-vdW-DF2": [0.05, 0.05, 11.5, 11.4, 11.3], "r²SCAN+rVV10": [0.05, 0.05, 11.5, 11.4, 11.3], "optB88-vdW": [0.06, 0.06, 11.3, 11.3, 11.2], "RPBE": [-0.01, 0.0, 12.1, 11.9, 11.8], "log10_prefactor": 11.8}, {"step": "Al* → Al(s)", "times": "4", "reaction_energy_eV": {"rev-vdW-DF2": 0.08, "r²SCAN+rVV10": 0.0, "optB88-vdW": 0.17, "RPBE": 0.1}}]}]}, "competing_reactions": {"fastest_steps_of_each_reactant_and_ligand": {"Ni(iPr-amd)2*": [{"step": "Ni(iPr-amd)2* → Ni(iPr-amd)* + iPr-amd*", "values": "as above"}, {"step": "Ni(iPr-amd)2* → Ni(CH3CH(CH3)NC(CH3)NC(CH3)CH3)(iPr-amd)* + H*", "rev-vdW-DF2": [-0.07, 1.53, -1.4, 1.2, 3.0], "r²SCAN+rVV10": [-0.11, 1.63, -2.5, 0.3, 2.2], "optB88-vdW": [-0.14, 1.53, -1.4, 1.1, 3.0], "RPBE": [-0.1, 1.53, -1.4, 1.2, 3.0], "bonds_at_the_saddle": "C–H 1.99 Å", "log10_prefactor": 14.6}, {"step": "Ni(iPr-amd)2* + H* → Ni(iPr-amd)* + HiPr-amd*", "rev-vdW-DF2": [-0.66, 1.76, -4.6, -1.4, 0.8], "r²SCAN+rVV10": [-0.71, 1.87, -5.8, -2.4, 0.0], "optB88-vdW": [-0.56, 1.85, -5.6, -2.2, 0.2], "RPBE": [-0.92, 1.63, -3.2, -0.2, 1.8], "bonds_at_the_saddle": "Ni–N 2.94 Å, N–H 1.52 Å", "log10_prefactor": 14.1}, {"step": "Ni(iPr-amd)2* → Ni(iPr-amd)2(g)", "rev-vdW-DF2": [5.19, 5.19, -32.3, -22.7, -16.0], "r²SCAN+rVV10": [5.25, 5.25, -32.9, -23.2, -16.4], "optB88-vdW": [5.4, 5.4, -34.5, -24.5, -17.6], "RPBE": [2.07, 2.07, 0.9, 4.7, 7.3], "log10_prefactor": 22.9}], "Al(CH3)3*": [{"step": "Al(CH3)3* → Al(CH3)2* + CH3*", "values": "as above"}, {"step": "Al(CH3)3* → Al(CH3)3(g)", "rev-vdW-DF2": [1.17, 1.17, 5.8, 7.8, 9.2], "r²SCAN+rVV10": [1.32, 1.32, 4.2, 6.5, 8.1], "optB88-vdW": [1.18, 1.18, 5.7, 7.8, 9.2], "RPBE": [0.38, 0.38, 13.0, 13.1, 13.1], "log10_prefactor": 18.1}], "iPr-amd*": [{"step": "iPr-amd* → CH3CH(CH3)NCCH3* + CH3CH(CH3)N*", "rev-vdW-DF2": [-0.87, 0.56, 7.3, 8.2, 8.8], "r²SCAN+rVV10": [-0.97, 0.57, 7.2, 8.1, 8.7], "optB88-vdW": [-0.95, 0.48, 8.2, 8.9, 9.4], "RPBE": [-0.47, 0.93, 3.4, 5.0, 6.1], "bonds_at_the_saddle": "C–N 2.02 Å", "log10_prefactor": 13.1}, {"step": "iPr-amd* → CH3CH(CH3)NC(CH3)NC(CH3)CH3* + H*", "rev-vdW-DF2": [-0.14, 1.07, 2.4, 4.0, 5.1], "r²SCAN+rVV10": [-0.11, 1.09, 2.1, 3.8, 4.9], "optB88-vdW": [-0.19, 1.06, 2.5, 4.1, 5.2], "RPBE": [0.08, 1.61, -3.4, -0.8, 1.1], "bonds_at_the_saddle": "C–H 1.65 Å", "log10_prefactor": 13.4}], "CH3*": [{"step": "CH3* → CH2* + H*", "values": "as above"}, {"step": "CH3* → CH3(g)", "rev-vdW-DF2": [2.63, 2.63, -11.2, -6.5, -3.3], "r²SCAN+rVV10": [2.53, 2.53, -10.2, -5.7, -2.6], "optB88-vdW": [2.64, 2.64, -11.3, -6.7, -3.4], "RPBE": [2.27, 2.27, -7.3, -3.3, -0.6], "log10_prefactor": 16.6}]}, "the_precursor_alone": {"about": "One dose and purge of the precursor on the clean face at 400 °C, in rev-vdW-DF2's simulation.", "gases_given_off_less_taken_up_per_nm2": {"H2(g)": 7.9, "CH3CH(CH3)NCHCH3(g)": 3.3, "Ni(iPr-amd)2(g)": -2.1, "CH3CCH(g)": 1.1, "C2H2(g)": 0.5, "CH3CH(CH3)NC(CH3)NC(CH3)CH3(g)": 0.012}, "left_on_each_nm2": {"N*": 4.2, "CH2CC*": 2.9, "Al(iPr-amd)*": 0.49, "CH*": 0.078, "C2*": 0.066, "C*": 0.051}, "one_of_its_routes": "Ni2Al3(s) + Ni(iPr-amd)2(g) → 3 NiAl(s) + 2 CH3CH(CH3)NCHCH3(g) + 2 CH3CCH(g) + 2 H2(g) + 2 N*", "steps": [{"step": "Ni(iPr-amd)2(g) → Ni(iPr-amd)2*", "values": "as above"}, {"step": "Ni(iPr-amd)2* → Ni(iPr-amd)* + iPr-amd*", "values": "as above"}, {"step": "Ni(iPr-amd)* → Ni* + iPr-amd*", "values": "as above"}, {"step": "iPr-amd* → CH3CH(CH3)NCCH3* + CH3CH(CH3)N*", "times": "2", "values": "as above"}, {"step": "CH3CH(CH3)N* → CH3C(CH3)N* + H*", "times": "2", "rev-vdW-DF2": [0.11, 0.64, 7.5, 8.4, 9.1], "r²SCAN+rVV10": [0.1, 0.74, 6.4, 7.6, 8.4], "optB88-vdW": [0.08, 0.63, 7.6, 8.6, 9.2], "RPBE": [0.19, 0.56, 8.3, 9.1, 9.7], "bonds_at_the_saddle": "C–H 1.60 Å", "log10_prefactor": 14.1}, {"step": "CH3C(CH3)N* → CH3CCH3* + N*", "times": "2", "rev-vdW-DF2": [-0.82, 0.85, 5.6, 7.1, 8.1], "r²SCAN+rVV10": [-0.92, 0.75, 6.6, 7.9, 8.9], "optB88-vdW": [-0.91, 0.75, 6.5, 7.9, 8.8], "RPBE": [-0.93, 0.75, 6.6, 7.9, 8.9], "bonds_at_the_saddle": "C–N 2.47 Å", "log10_prefactor": 14.5}, {"step": "CH3CCH3* → CH3CCH2* + H*", "times": "2", "rev-vdW-DF2": [0.09, 1.07, 3.1, 4.9, 6.1], "r²SCAN+rVV10": [-0.04, 1.1, 2.8, 4.6, 5.9], "optB88-vdW": [0.06, 1.06, 3.2, 5.0, 6.2], "RPBE": [0.32, 1.17, 2.1, 4.0, 5.4], "bonds_at_the_saddle": "C–H 1.75 Å", "log10_prefactor": 14.3}, {"step": "CH3CCH2* → CH3CCH* + H*", "times": "2", "rev-vdW-DF2": [-0.38, 0.55, 8.3, 9.1, 9.8], "r²SCAN+rVV10": [-0.32, 0.6, 7.8, 8.8, 9.5], "optB88-vdW": [-0.46, 0.53, 8.5, 9.3, 9.9], "RPBE": [-0.36, 0.57, 8.1, 9.0, 9.7], "bonds_at_the_saddle": "C–H 1.75 Å", "log10_prefactor": 14.0}, {"step": "CH3CH(CH3)NCCH3* + H* → CH3CH(CH3)NCHCH3*", "times": "2", "rev-vdW-DF2": [-0.04, 0.47, 8.5, 9.4, 10.0], "r²SCAN+rVV10": [0.04, 0.56, 7.6, 8.6, 9.4], "optB88-vdW": [0.01, 0.51, 8.0, 9.0, 9.7], "RPBE": [-0.26, 0.21, 11.3, 11.7, 12.0], "bonds_at_the_saddle": "C–H 1.56 Å", "log10_prefactor": 13.5}, {"step": "CH3CH(CH3)NCHCH3* → CH3CH(CH3)NCHCH3(g)", "times": "2", "rev-vdW-DF2": [2.25, 2.25, -4.5, -0.5, 2.3], "r²SCAN+rVV10": [2.36, 2.36, -5.7, -1.4, 1.5], "optB88-vdW": [2.36, 2.36, -5.7, -1.5, 1.5], "RPBE": [1.06, 1.06, 8.1, 10.0, 11.2], "log10_prefactor": 19.3}, {"step": "CH3CCH* → CH3CCH(g)", "times": "2", "values": "as above"}, {"step": "2 H* → H2*", "times": "2", "values": "as above"}, {"step": "H2* → H2(g)", "times": "2", "values": "as above"}, {"step": "Ni* → Ni(s)", "values": "as above"}, {"step": "Ni2Al3(s) → 2 NiAl(s) + Al*", "reaction_energy_eV": {"rev-vdW-DF2": 0.41, "r²SCAN+rVV10": 0.47, "optB88-vdW": 0.44, "RPBE": 0.33}}, {"step": "1/3 Ni(s) + Al* → 1/3 NiAl3(s)", "times": "3", "reaction_energy_eV": {"rev-vdW-DF2": -0.47, "r²SCAN+rVV10": -0.54, "optB88-vdW": -0.41, "RPBE": -0.43}}, {"step": "1/2 NiAl3(s) → 1/2 NiAl(s) + Al*", "times": "2", "reaction_energy_eV": {"rev-vdW-DF2": 0.09, "r²SCAN+rVV10": 0.14, "optB88-vdW": 0.04, "RPBE": 0.05}}]}, "by_thermodynamics": {"about": "Each reactant's most favourable overall reaction by itself or with the film, whatever its rate, among the calculated solids and this network's gases, by rev-vdW-DF2's free energy at 300 °C.", "Ni(iPr-amd)2": {"reaction": "5 Ni2Al3(s) + Ni(iPr-amd)2(g) → 11 NiAl(s) + 4 AlN(s) + 15/2 C(s) + 17/2 CH4(g)", "electronic energy, and free energy at 200, 300 and 400 °C with each gas at 1 bar, in eV": {"rev-vdW-DF2": [-15.51, -20.81, -21.74, -22.65], "r²SCAN+rVV10": [-16.55, -21.85, -22.79, -23.7], "optB88-vdW": [-15.92, -21.22, -22.16, -23.06], "RPBE": [-14.46, -19.77, -20.7, -21.61]}, "agreement": "The functionals agree on the sign at 300 °C, where they differ by up to 2.09 eV, or 10% of its mean size."}, "Al(CH3)3": {"reaction": "Al(CH3)3(g) → 1/4 Al4C3(s) + 9/4 CH4(g)", "electronic energy, and free energy at 200, 300 and 400 °C with each gas at 1 bar, in eV": {"rev-vdW-DF2": [-1.58, -1.92, -1.98, -2.05], "r²SCAN+rVV10": [-1.71, -2.04, -2.11, -2.17], "optB88-vdW": [-1.54, -1.87, -1.94, -2.01], "RPBE": [-1.28, -1.62, -1.69, -1.75]}, "agreement": "The functionals agree on the sign at 300 °C, where they differ by up to 0.42 eV, or 22% of its mean size."}}, "decomposition_in_the_gas": {"method": "Single points in Gaussian bases in our DFT code, on PBE0-D3(BJ) structures, for the single steps that a search with the learned potential OrbMol-v2 found likeliest. Saddles have transition-state theory's rates, and bonds that break without one a ceiling, from rejoining at every collision. The rates are for 10 Pa of the vapour in 100 Pa of N2, and are forward ones alone, so less is lost where the products rejoin. Surfaces, chains and routes of several steps aren't counted, and can be far faster. Against 5 measured rates of silanes' and aluminium alkyls' eliminations at high pressure, the rates were off by a mean factor of 18.1 in ωB97M-V, 19.8 in PBE0-D3(BJ) and 86.0 in r²SCAN-D4. As free-energy barriers, in ωB97M-V, 8 differences between them of over 0.2 eV (0.68 on average) were 29% off, and 100% had the right sign. So ωB97M-V missed our pass mark (tenfold, with differences under 50% off and 85% right in sign). No transition metal's rate was checked, nor the slowing at low pressure. These rates aren't in the simulation.", "Ni(iPr-amd)2": {"no_result": "It isn't given here."}, "Al(CH3)3": {"fastest_at_400_°C": "Al(CH3)3 → Al(CH3)2 + CH3", "log10 of a ceiling on the calculated channels' forward rate per second at 200, 300 and 400 °C": {"ωB97M-V": [-21.6, -14.8, -9.9], "PBE0-D3(BJ)": [-18.9, -12.6, -8.1], "r²SCAN-D4": [-17.6, -11.4, -7.1], "ωB97M(2)": [-21.1, -14.3, -9.6], "CCSD(T)": [-20.3, -13.7, -9.0]}}}}, "simulated_growth": {"about": "Simulated every 25 °C. Growth is the metal's atoms a nm² in the last cycle, and counts from 0.15. It's unlimited, as in chemical vapour deposition, if it's over 30 or if a dose of the precursor by itself still deposits over a quarter as much after 200 to 1,900 s of it, on the shared steps, which lack any traps or routes that this cycle's add. That deposit may then still be changing, by tenfold or more. What one reactant deposits otherwise is named at about that share, and etching is a net loss of the metal. Such rates assume an endless supply of gas. Self-limited growth needn't be saturated, since the cycle may clear the residues that stop a reactant by itself. A window is where growth is self-limited, the metal's share of the deposit is within 9 at.% of the film's, the precursor doesn't go on depositing with its residues, and no foreign solid is named. One is named only if it's favoured at the end of every dose (in unlimited growth, of the precursor's), among the elements and the incomplete set of compounds, nearly all binary, that were calculated. The face also has to hold over one atom a nm² of each of its foreign elements, even if only in whole ligands, so a solid may be favoured within a window too. Of several, the one that gains most for each of its atoms is named, though another may be more stable. All four functionals put every checked deposition from a halide, a carbonyl or RuO4 too far uphill, by about half of its enthalpy's mean size, so a lack of growth, or etching, may be false even where they agree.", "doubt": "As the precursor lands, a ligand already lets go of much of its hold on the metal, so its binding includes that, and its first barriers aren't those of the whole molecule. Whether a search finds such a form is partly chance, and can make similar precursors' binding differ by over 2 eV. The precursor's carbon has no sink in the model's main runs, so any that stays shuts the face, and limits the growth by assumption. A lack of deposition by the precursor alone, or a window's upper end, is therefore no sign that it's stable. In the other limit, if its carbon can also become graphite with no barrier, which may be too easy, the precursor alone still stops up to 650 °C in rev-vdW-DF2. Other residues, or fragments that don't reach bare C, can still shut the face, so that is no sign of stability either. Near or below the simulated amounts of C*, DFT's layers rebuild the face or react, so their saturation is unsure, and a real face may go on reacting.", "rev-vdW-DF2": {"outcomes": {"50 to 125 °C": "no growth of Ni2Al3, with solid AlN favoured", "150 to 325 °C": "no growth of Ni2Al3, with solid C favoured", "350 °C": "no growth of Ni2Al3, with solid C favoured; the co-reactant by itself, from the clean face, goes on depositing its own metal", "375 to 650 °C": "the cycles deposit an excess of the co-reactant's metal, with solid C favoured; the co-reactant by itself, from the clean face, goes on depositing its own metal"}, "°C": [100, 150, 200, 250, 300, 350, 400], "Ni in a cycle": [0, 0, 0, 0, 0, 0, 0], "Al in a cycle": [0, 0, 0.005, 0, 0.019, 0.39, 3.7], "Ni from the precursor alone, with no sink for its carbon": [0, 0, 0, 0, 0.0052, 0.0091, 0.0053], "Ni from the precursor alone, if its residues can form solids, and its carbon graphite, with no barrier": [0, 0, 0, 0, 0.0071, 0.024, 0], "atoms from Al(CH3)3 alone, in one dose after a long exposure of the clean face": [0, 0, 0, 0, 0.025, 0.36, 3.6], "still_changing_in_the_last_cycle": "50, 300 to 325 and 575 °C", "C left in broken ligands by its first dose": [8.8, 13, 9.3, 9.1, 8.9, 9.1, 9.0], "at_350_°C_where_the_cycles_give_no_growth": {"left_on_each_nm2": {"Al*": 12, "C*": 6.4, "Al(CH3)*": 6.2, "N*": 4.3}}}, "r²SCAN+rVV10": {"outcomes": {"50 to 250 °C": "no growth of Ni2Al3, with solid AlN favoured", "275 to 300 °C": "no growth of Ni2Al3, with solid C favoured; the co-reactant by itself, from the clean face, goes on depositing its own metal", "325 to 650 °C": "the cycles deposit an excess of the co-reactant's metal, with solid C favoured; the co-reactant by itself, from the clean face, goes on depositing its own metal"}, "°C": [100, 150, 200, 250, 300, 350, 400], "Ni in a cycle": [0.0068, 0, 0, 0, 0, 0, 0], "Al in a cycle": [0, 0, 0, 0.046, 0.77, 8.7, 69], "Ni from the precursor alone, with no sink for its carbon": [0, 0.013, 0, 0, 0, 0, 0], "Ni from the precursor alone, if its residues can form solids, and its carbon graphite, with no barrier": [0, 0.013, 0, 0, 0, 0, 0], "atoms from Al(CH3)3 alone, in one dose after a long exposure of the clean face": [0, 0, 0, 0.041, 0.77, 8.7, 69], "still_changing_in_the_last_cycle": "125 and 175 °C", "earlier_cycles_that_did_grow_where_the_last_doesn't,_if_ten_or_more": {"150 °C": 11}, "C left in broken ligands by its first dose": [0.58, 2.0, 8.5, 10, 9.3, 8.3, 7.2], "at_300_°C_where_the_cycles_give_no_growth": {"left_on_each_nm2": {"Al*": 6.3, "Al(CH3)*": 5.7, "N*": 3.1, "CH*": 2.0}, "most_limiting_step": "Ni(iPr-amd)2* → Ni(iPr-amd)* + iPr-amd*, in the dose and purge of Ni(iPr-amd)2. Its barrier on the bare face is 0.67 eV. Made ten times faster both ways, it raises the growth a few cycles later from 1.1e-08 to 1.1e-07, the most of 31 tried that pile up no residue. Over the last 20 of 200 more cycles the mean growth is 2.7e-08 with that haste, and 2.7e-09 without."}}, "optB88-vdW": {"outcomes": {"50 to 150 °C": "no growth of Ni2Al3, with solid AlN favoured", "175 to 325 °C": "no growth of Ni2Al3, with solid C favoured", "350 to 375 °C": "no growth of Ni2Al3, with solid C favoured; the co-reactant by itself, from the clean face, goes on depositing its own metal", "400 to 650 °C": "the cycles deposit an excess of the co-reactant's metal, with solid C favoured; the co-reactant by itself, from the clean face, goes on depositing its own metal"}, "°C": [100, 150, 200, 250, 300, 350, 400], "Ni in a cycle": [0, 0, 0, 0, 0, 0, 0], "Al in a cycle": [0, 0, 0.0082, 0, 0.0072, 0.28, 2.8], "Ni from the precursor alone, with no sink for its carbon": [0, 0, 0, 0, 0, 0.0093, 0.011], "Ni from the precursor alone, if its residues can form solids, and its carbon graphite, with no barrier": [0, 0, 0, 0, 0.0083, 0.0089, 0], "atoms from Al(CH3)3 alone, in one dose after a long exposure of the clean face": [0, 0, 0, 0, 0.0094, 0.3, 2.8], "still_changing_in_the_last_cycle": "50, 225, 325, 475 to 500 and 600 °C", "earlier_cycles_that_did_grow_where_the_last_doesn't,_if_ten_or_more": {"50 °C": 11}, "C left in broken ligands by its first dose": [12, 10, 9.2, 9.3, 9.0, 9.0, 9.1], "at_375_°C_where_the_cycles_give_no_growth": {"left_on_each_nm2": {"Al*": 9.2, "Al(CH3)*": 6.2, "C*": 6.0, "N*": 4.2}}}, "RPBE": {"outcomes": {"50 to 200 °C": "no growth of Ni2Al3, with solid AlN favoured", "225 to 275 °C": "no growth of Ni2Al3, with solid C favoured", "300 °C": "no growth of Ni2Al3, with solid C favoured; the co-reactant by itself, from the clean face, goes on depositing its own metal", "325 to 650 °C": "the cycles deposit an excess of the co-reactant's metal, with solid C favoured; the co-reactant by itself, from the clean face, goes on depositing its own metal"}, "°C": [100, 150, 200, 250, 300, 350, 400], "Ni in a cycle": [0, 0, 0, 0, 0, 0, 0], "Al in a cycle": [0, 0, 0.0067, 0.013, 0.31, 3.7, 21], "Ni from the precursor alone, with no sink for its carbon": [0, 0, 0, 0, 0, 0, 0], "Ni from the precursor alone, if its residues can form solids, and its carbon graphite, with no barrier": [0, 0, 0, 0, 0, 0, 0], "atoms from Al(CH3)3 alone, in one dose after a long exposure of the clean face": [0, 0, 0, 0.0091, 0.32, 3.3, 20], "still_changing_in_the_last_cycle": "275 and 400 to 450 °C", "C left in broken ligands by its first dose": [6.5, 6.1, 5.3, 4.6, 3.0, 1.7, 1.2], "at_300_°C_where_the_cycles_give_no_growth": {"left_on_each_nm2": {"Al*": 11, "N*": 3.0, "Al(CH3)*": 2.3, "CH*": 1.0}}}, "rev-vdW-DF2, if every adsorbate crowds every other": {"50 to 350 °C": "no growth of Ni2Al3, with solid AlN favoured", "375 to 600 °C": "no growth of Ni2Al3, with solid AlN favoured; the co-reactant by itself, from the clean face, goes on depositing its own metal", "625 to 650 °C": "the cycles deposit an excess of the co-reactant's metal, with solid AlN favoured; the co-reactant by itself, from the clean face, goes on depositing its own metal"}}, "one_simulated_cycle": {"about": "Cycle 100 of rev-vdW-DF2's simulation at 400 °C, on each nm². Only the largest amounts are given.", "doses": [{"dose": "Ni(iPr-amd)2", "gases_given_off_less_taken_up": {"Al(CH3)3(g)": 0.44, "CH3(g)": 0.089}, "left_after_its_purge": {"Al*": 12, "C*": 6.0, "N*": 4.2, "Al(CH3)*": 3.2, "CH2CC*": 0.27}, "change_in_solids": {"Al(s)": 0.98}}, {"dose": "Al(CH3)3", "gases_given_off_less_taken_up": {"CH3(g)": 11, "Al(CH3)3(g)": -4.1, "H2(g)": 0.013, "CH3CCH(g)": 0.0054}, "left_after_its_purge": {"Al*": 12, "C*": 6.0, "Al(CH3)*": 4.6, "N*": 4.2, "CH2CC*": 0.27}, "change_in_solids": {"Al(s)": 2.7}}]}, "simulated_window_up_to_400_°C": {"rev-vdW-DF2": "none", "r²SCAN+rVV10": "none", "optB88-vdW": "none", "RPBE": "none", "agreement": "No functional has one.", "rev-vdW-DF2, if every adsorbate crowds every other": "none"}}